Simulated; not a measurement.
{"series": "A metal's adatom takes a ligand from the terrace and desorbs (the metal and its face: Ru on Ru(0001); the element that it takes: F; the atoms of that element that it already has: 1; its other ligands, which are O atoms: 1)", "what_changes": "the atoms of that element on the cell's terrace", "about": "These values are gathered from the members' own records, and the series may have further members that aren't given here. A pair of members is compared in the methods that have both. The methods disagree on it if two put it in opposite orders, each by more than any stated margin, and it's otherwise too close to tell if one is within that margin. Signs are counted likewise. A percentage is null where the mean size is within the margin. Agreement between methods doesn't show that they're right.", "quantities": [{"quantity": "the barrier to the ligand's uptake, from the lowest earlier minimum, in eV", "methods_and_checks": ["Plane-wave PAW DFT on slabs in the DFT code, with no zero-point terms. A learned potential proposed the structures, r²SCAN+rVV10 converged them, and any other method is a single point on those. This sort of step hasn't been checked against measurements. In a related check of 14 measured bonds of H, O, Cl and I atoms to metals, r²SCAN+rVV10 overbound by a mean 12% (28% in the four with a halogen), where RPBE erred by 5%. RPBE has no dispersion term, so can put a state that dispersion binds, as it does a large adsorbed molecule, far too high. The methods' agreement is therefore also counted without it. Each member's path starts from just one arrangement. So a difference of several tenths of an eV, or as much as a barrier itself, may only reflect the side from which the ligand comes, or a missed path."], "members": [{"member": "1", "note": "Its own record lists a doubt. ", "r²SCAN+rVV10": 0.43, "rev-vdW-DF2": 0.42, "RPBE": 0.49}, {"member": "9", "note": "Its own record lists a doubt. It counts from a form of the surface 0.17 eV below the prepared one. The barrier's saddle is that of the approach across the terrace, with the new bond's atoms still 3.0 Å apart.", "r²SCAN+rVV10": 0.13, "rev-vdW-DF2": 0.12, "RPBE": 0.05}], "agreement": {"margin": 0.03, "all methods but RPBE": {"on_each_member's_sign": {"agree": 2, "disagree": 0}, "on_each_pair's_order": {"agree": 1, "disagree": 0}}, "all methods": {"on_each_member's_sign": {"agree": 2, "disagree": 0}, "on_each_pair's_order": {"agree": 1, "disagree": 0}}, "rev-vdW-DF2 against r²SCAN+rVV10": {"on_each_member's_sign": {"agree": 2, "disagree": 0}, "on_each_pair's_order": {"agree": 1, "disagree": 0}, "mean_difference": -0.01, "mean_absolute_difference_as_percent_of_the_mean_size": 3.6, "mean_absolute_difference_in_changes_between_members_as_percent_of_their_mean_size": 0.0}, "RPBE against r²SCAN+rVV10": {"on_each_member's_sign": {"agree": 2, "disagree": 0}, "on_each_pair's_order": {"agree": 1, "disagree": 0}, "mean_difference": -0.01, "mean_absolute_difference_as_percent_of_the_mean_size": 25.0, "mean_absolute_difference_in_changes_between_members_as_percent_of_their_mean_size": 46.7}}}, {"quantity": "the reaction energy of the ligand's uptake, to the lowest adsorbed product found, in eV", "methods_and_checks": ["Plane-wave PAW DFT on slabs in the DFT code, with no zero-point terms. A learned potential proposed the structures, r²SCAN+rVV10 converged them, and any other method is a single point on those. This sort of step hasn't been checked against measurements. In a related check of 14 measured bonds of H, O, Cl and I atoms to metals, r²SCAN+rVV10 overbound by a mean 12% (28% in the four with a halogen), where RPBE erred by 5%. RPBE has no dispersion term, so can put a state that dispersion binds, as it does a large adsorbed molecule, far too high. The methods' agreement is therefore also counted without it."], "members": [{"member": "1", "note": "Its own record lists a doubt.", "r²SCAN+rVV10": 0.15, "rev-vdW-DF2": 0.15, "RPBE": 0.25}, {"member": "9", "note": "Its own record lists a doubt. It counts from a form of the surface 0.17 eV below the prepared one. r²SCAN+rVV10 chose that product, and in RPBE the path's end is lower.", "r²SCAN+rVV10": -0.24, "rev-vdW-DF2": -0.13, "RPBE": 0.03}], "agreement": {"margin": 0.03, "all methods but RPBE": {"on_each_member's_sign": {"agree": 2, "disagree": 0}, "on_each_pair's_order": {"agree": 1, "disagree": 0}}, "all methods": {"on_each_member's_sign": {"agree": 1, "disagree": 0, "too_close_to_tell": 1}, "on_each_pair's_order": {"agree": 1, "disagree": 0}}, "rev-vdW-DF2 against r²SCAN+rVV10": {"on_each_member's_sign": {"agree": 2, "disagree": 0}, "on_each_pair's_order": {"agree": 1, "disagree": 0}, "mean_difference": 0.055, "mean_absolute_difference_as_percent_of_the_mean_size": 28.2, "mean_absolute_difference_in_changes_between_members_as_percent_of_their_mean_size": 28.2}, "RPBE against r²SCAN+rVV10": {"on_each_member's_sign": {"agree": 1, "disagree": 0, "too_close_to_tell": 1}, "on_each_pair's_order": {"agree": 1, "disagree": 0}, "mean_difference": 0.185, "mean_absolute_difference_as_percent_of_the_mean_size": 94.9, "mean_absolute_difference_in_changes_between_members_as_percent_of_their_mean_size": 43.6}}}, {"quantity": "the desorption energy of the lowest adsorbed product found, in eV", "methods_and_checks": ["Plane-wave PAW DFT on slabs in the DFT code, with no zero-point terms. A learned potential proposed the structures, r²SCAN+rVV10 converged them, and any other method is a single point on those. This sort of step hasn't been checked against measurements. In a related check of 14 measured bonds of H, O, Cl and I atoms to metals, r²SCAN+rVV10 overbound by a mean 12% (28% in the four with a halogen), where RPBE erred by 5%. RPBE has no dispersion term, so can put a state that dispersion binds, as it does a large adsorbed molecule, far too high. The methods' agreement is therefore also counted without it."], "members": [{"member": "1", "note": "Its own record lists a doubt.", "r²SCAN+rVV10": 4.61, "rev-vdW-DF2": 4.37, "RPBE": 2.97}, {"member": "9", "note": "Its own record lists a doubt. r²SCAN+rVV10 chose that product, and in RPBE the path's end is lower.", "r²SCAN+rVV10": 3.66, "rev-vdW-DF2": 3.33, "RPBE": 1.6}], "agreement": {"margin": 0.03, "all methods but RPBE": {"on_each_member's_sign": {"agree": 2, "disagree": 0}, "on_each_pair's_order": {"agree": 1, "disagree": 0}}, "all methods": {"on_each_member's_sign": {"agree": 2, "disagree": 0}, "on_each_pair's_order": {"agree": 1, "disagree": 0}}, "rev-vdW-DF2 against r²SCAN+rVV10": {"on_each_member's_sign": {"agree": 2, "disagree": 0}, "on_each_pair's_order": {"agree": 1, "disagree": 0}, "mean_difference": -0.285, "mean_absolute_difference_as_percent_of_the_mean_size": 6.9, "mean_absolute_difference_in_changes_between_members_as_percent_of_their_mean_size": 9.5}, "RPBE against r²SCAN+rVV10": {"on_each_member's_sign": {"agree": 2, "disagree": 0}, "on_each_pair's_order": {"agree": 1, "disagree": 0}, "mean_difference": -1.85, "mean_absolute_difference_as_percent_of_the_mean_size": 44.7, "mean_absolute_difference_in_changes_between_members_as_percent_of_their_mean_size": 44.2}}}, {"quantity": "the reaction energy, to the product in the gas, in eV", "methods_and_checks": ["Plane-wave PAW DFT on slabs in the DFT code, with no zero-point terms. A learned potential proposed the structures, r²SCAN+rVV10 converged them, and any other method is a single point on those. This sort of step hasn't been checked against measurements. In a related check of 14 measured bonds of H, O, Cl and I atoms to metals, r²SCAN+rVV10 overbound by a mean 12% (28% in the four with a halogen), where RPBE erred by 5%. RPBE has no dispersion term, so can put a state that dispersion binds, as it does a large adsorbed molecule, far too high. The methods' agreement is therefore also counted without it."], "members": [{"member": "1", "note": "Its own record lists a doubt.", "r²SCAN+rVV10": 4.76, "rev-vdW-DF2": 4.52, "RPBE": 3.21}, {"member": "9", "note": "Its own record lists a doubt. It counts from a form of the surface 0.17 eV below the prepared one.", "r²SCAN+rVV10": 3.42, "rev-vdW-DF2": 3.21, "RPBE": 1.64}], "agreement": {"margin": 0.03, "all methods but RPBE": {"on_each_member's_sign": {"agree": 2, "disagree": 0}, "on_each_pair's_order": {"agree": 1, "disagree": 0}}, "all methods": {"on_each_member's_sign": {"agree": 2, "disagree": 0}, "on_each_pair's_order": {"agree": 1, "disagree": 0}}, "rev-vdW-DF2 against r²SCAN+rVV10": {"on_each_member's_sign": {"agree": 2, "disagree": 0}, "on_each_pair's_order": {"agree": 1, "disagree": 0}, "mean_difference": -0.225, "mean_absolute_difference_as_percent_of_the_mean_size": 5.5, "mean_absolute_difference_in_changes_between_members_as_percent_of_their_mean_size": 2.2}, "RPBE against r²SCAN+rVV10": {"on_each_member's_sign": {"agree": 2, "disagree": 0}, "on_each_pair's_order": {"agree": 1, "disagree": 0}, "mean_difference": -1.67, "mean_absolute_difference_as_percent_of_the_mean_size": 40.7, "mean_absolute_difference_in_changes_between_members_as_percent_of_their_mean_size": 17.2}}}]}